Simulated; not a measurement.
{"formula": "La4GeSe3", "space_group": "I4/mmm", "property": "band gap", "method": {"name": "HSE06, without phonons or spin–orbit coupling", "program": "dft", "known_error": "In our tests HSE06 closed several narrow gaps, of up to 0.3 eV, and an optical one of 0.75 eV. A zero can also be false where the real crystal has a lower symmetry."}, "notes": ["The calculation keeps the crystal's symmetry, so it could miss a gap that needs orbitals or charges to order, or atoms to pair."], "values": {"band_gap_eV": 0.0}, "structure": {"cell": {"a": 6.123, "c": 12.289}, "sites": [["La", "4c", 0, 0.5, 0], ["La", "4e", 0, 0, 0.2456], ["Ge", "2a", 0, 0, 0], ["Se", "2b", 0, 0, 0.5], ["Se", "4d", 0, 0.5, 0.25]], "relaxed_in": "r²SCAN+rVV10", "starting_structure": "a calculated one from the Alexandria database"}, "ground_state": {"method": "r²SCAN+rVV10", "program": "dft", "energy_above_hull_meV_per_atom": 0, "band_gap_eV": 0.0, "magnetic_order": "none"}, "run_times": {"this_property": ["HSE06 single point with band energies (8 atoms, 75 k-points, bands at 9 k-points): 3.6 min on 16 vCPUs (AMD EPYC)."]}}